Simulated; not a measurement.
{"formula": "Ce2MgGe2", "space_group": "P4/mbm", "property": "electric field gradients and quadrupole couplings", "method": {"name": "r²SCAN", "program": "dft", "known_error": "In our tests on 74 crystals, none a known magnet or with a U, 83 quadrupole couplings lay typically 10% from the measured ones, but small ones can be far off, and in four salts with nearly degenerate d orbitals Fe's Mössbauer splittings were mostly 1.6 to 3 times too large."}, "notes": ["The gradients are for atoms at rest. Vzz is the tensor's principal value of largest size. A coupling is the size of eQVzz/h, for the isotope's tabulated quadrupole moment Q (Stone, IAEA, INDC(NDS)-0833, 2021).", "Spin–orbit coupling is left out, which can move the gradients at and beside Ce. In our tests it moved some heavy elements' by next to nothing, and Bi's in Bi₂Se₃ by over half.", "The remaining notes are on the crystal's structure and ground state.", "r²SCAN leaves the 4f electron of trivalent Ce at the Fermi level, which can make an insulator a metal. A partly filled 4f shell has several states in r²SCAN, and a calculation can end in one that is up to 0.1 eV per atom above the lowest.", "r²SCAN can give a metal moments that are too large, or that the real one lacks, and can choose the wrong order."], "caution": "Some of these results are doubtful; see the notes after them.", "values": {"sites": {"Ce": {"Vzz_1e21_V_per_m2": null}, "Mg": {"Vzz_1e21_V_per_m2": -0.24, "asymmetry": 0.04, "Vzz_axis": "along c", "isotope": "25Mg", "quadrupole_coupling_size_MHz": 1.15, "highest_NQR_line_MHz": 0.346}, "Ge": {"Vzz_1e21_V_per_m2": -10.1, "asymmetry": 0.89, "isotope": "73Ge", "quadrupole_coupling_size_MHz": 48.0, "highest_NQR_line_MHz": 7.46}}}, "structure": {"cell": {"a": 7.493, "c": 4.439}, "sites": [["Ce", "4g", 0.1783, 0.6783, 0], ["Mg", "2b", 0, 0, 0.5], ["Ge", "4h", 0.3801, 0.8801, 0.5]], "relaxed_in": "r²SCAN", "starting_structure": "a measured one from the Crystallography Open Database"}, "ground_state": {"method": "r²SCAN", "program": "dft", "energy_above_hull_meV_per_atom": 0, "magnetic_order": "antiferromagnetic", "kind_of_order_is_decided_in_this_method": false}, "notes_on_the_results": {"notes": ["In 10²¹ V/m², Vzz comes out as +8.18 (asymmetry 0.43) at Ce. That isn't given as a value, since the f shell may be partly filled, and this calculation can't be relied on for which of its orbitals are filled.", "Among the atoms of Mg, Vzz lies along 2 different directions.", "At Ge, a coarser mesh of k-points may change the gradient by up to a quarter, or by 0.04 × 10²¹ V/m² where it is small.", "The gradients are those of the magnetic state, whose order, uneven filling of the orbitals or slight distortion can give a site a gradient or an asymmetry that the structure's symmetry forbids. Where it makes a site's atoms differ, the largest is given. Vzz runs from +7.87 to +8.18 at Ce. An NQR line leaves out the hyperfine field of that order, which would split it.", "Where the asymmetry is near 1, Vzz's sign and axis say little.", "The remaining notes are on the crystal's structure and ground state.", "The magnetic order is undecided, since the states that were compared may fill their orbitals differently."]}, "run_times": {"this_property": ["r²SCAN single point with electric field gradients, with its SCF unconverged, 10 runs (40 atoms, spin-polarised): from 15 min (63 k-points) to 81 min (108 k-points) on 16 vCPUs (AMD EPYC), summing to 6.0 h.", "r²SCAN single point with electric field gradients, 6 runs (40 atoms, spin-polarised): from 22 min (63 k-points) to 4.6 h (108 k-points) on 32 vCPUs, summing to 14 h.", "Together these used 535 vCPU-hours."]}}